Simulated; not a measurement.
{"formula": "SiC", "space_group": "P6_3mc", "property": "elastic stiffness", "method": {"name": "r²SCAN, from the stresses under strains of about 1% with the atoms relaxed, at 0 K", "program": "our DFT code", "known_error": "In our tests of r²SCAN on semiconductors and insulators without moments, the bulk modulus was typically 6% from the measured one (167 crystals), and the shear modulus 4%, mostly too high (57)."}, "notes": ["The constants are the independent ones, in Voigt's notation, with x along a and y in the plane of a and b.", "The first three moduli are a polycrystal's, as Hill's means of Reuss's and Voigt's bounds, and they give the sound speeds and the Debye temperature. The hydrostatic bulk modulus is a single crystal's, in the limit of zero pressure. The minimum conductivity is Cahill's estimate of what vibrations alone would carry in the same solid fully disordered, at high temperature, and isn't the crystal's.", "An elastically stable crystal can still have unstable vibrations.", "The remaining notes are on the crystal's structure and ground state.", "The gap in r²SCAN is typically 20 to 30% too narrow, by our tests."], "caution": "The crystal's structure or ground state is in some doubt; see the notes after the results.", "values": {"bulk_modulus_GPa": 228, "shear_modulus_GPa": 201, "young_modulus_GPa": 466, "poisson_ratio": 0.16, "elastically_stable": true, "elastic_constants_GPa": {"C11": 534, "C12": 107, "C13": 49.2, "C33": 574, "C44": 165}, "density_g_per_cm3": 3.22, "hydrostatic_bulk_modulus_GPa": 228, "bulk_modulus_bounds_GPa": [228, 228], "shear_modulus_bounds_GPa": [198, 204], "universal_anisotropy_index": 0.17, "bulk_over_shear_modulus": 1.13, "young_moduli_along_x_y_z_GPa": [510, 510, 567], "linear_compressibilities_along_x_y_z_per_TPa": [1.45, 1.45, 1.49], "longitudinal_sound_speed_km_per_s": 12.4, "transverse_sound_speed_km_per_s": 7.9, "mean_sound_speed_km_per_s": 8.69, "debye_temperature_K": 1187, "minimum_lattice_thermal_conductivity_W_per_m_K": 3.3}, "measured": ["Measured on SiC (3C, F-43m): Debye temperature 1200 K.", "Measured on SiC (3-layer polytype, F-43m): Debye temperature 1110 K (calorimetric, T→0 limit from published cryogenic heat capacities).", "Measured on SiC (3C, F-43m): Debye temperature 1200 K (quoted as acoustic-phonon Debye temperature, approximate).", "Measured on SiC (phase not stated): Poisson's ratio 0.19 (bulk value).", "Measured on SiC (α, P63mc): Poisson's ratio 0.19 (ceramic).", "Measured on SiC (α (mainly 6H), P63mc): Poisson's ratio 0.16 (ceramic, pressureless sintered with B, residual graphite, density 3.163 g/cm3, ultrasonic wave speeds).", "Measured on SiC (α, P63mc): Young's modulus 390 GPa (ceramic, sintered).", "Measured on SiC (α, hexagonal, P63mc): Young's modulus 480 GPa.", "Measured on SiC (α, P63mc): Young's modulus 480 GPa (ceramic, hot-pressed).", "Measured on SiC (phase not stated): bulk modulus 224 GPa.", "Measured on SiC (phase not stated): bulk modulus 230.2 GPa (Birch-Murnaghan fit to 68.4 GPa with K0' = 4, diamond anvil cell compression).", "Measured on SiC (β (cubic), F-43m): bulk modulus 224 GPa.", "Measured: density 3.2 g/cm³ (2H wurtzite, single crystal, X-ray density, X-ray diffraction).", "Measured on SiC (phase not stated): longitudinal speed of sound 11.6 km/s.", "Measured on SiC (phase not stated): longitudinal speed of sound 11.99 km/s (ceramic, armour-grade tile, density 3.152 g/cm3, ultrasonic).", "Measured on SiC (phase not stated): longitudinal speed of sound 11.94 km/s (typical polycrystalline ceramic, density 3.16 g/cm3).", "Measured on SiC (alpha, P63mc): shear modulus 192 GPa (293 K).", "Measured on SiC (phase not stated): shear modulus 192 GPa (ceramic, armour-grade tile, density 3.154 g/cm3, ultrasonic).", "Measured on SiC (phase not stated): shear modulus 190 GPa (typical value).", "Measured on SiC (phase not stated): transverse speed of sound 7.8 km/s (ceramic, armour-grade tile, density 3.154 g/cm3, ultrasonic).", "Measured on SiC (phase not stated): transverse speed of sound 7.27 km/s (approximate).", "Measured on SiC (phase not stated): transverse speed of sound 7.27 km/s."], "structure": {"cell": {"a": 3.075, "c": 5.048}, "sites": [["Si", "2b", "1/3", "2/3", 0], ["C", "2b", "1/3", "2/3", 0.3758]], "relaxed_in": "r²SCAN", "starting_structure": "a measured one from the Crystallography Open Database"}, "ground_state": {"method": "r²SCAN", "program": "our DFT code", "energy_above_hull_meV_per_atom": 0, "magnetic_order": "none"}, "notes_on_the_results": {"notes": ["The remaining notes are on the crystal's structure and ground state.", "Another structure of this formula is level with the crystal within the error of its estimate. The estimate rests on a stored DFT result in VASP's r²SCAN, shifted by a fit to the scale of our DFT code's r²SCAN. Only the shift depends on a structure that a learned potential relaxed."]}, "run_times": {"this_property": ["Our DFT code, r²SCAN relaxation in a fixed cell for the elastic constants, 4 runs (4 atoms, 600 k-points): from 3 s (3 steps) to 8 s (4 steps) on 4 vCPUs (AMD EPYC), summing to 22 s."]}}